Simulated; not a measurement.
{"formula": "CsH2", "space_group": "C2/m", "property": "orbital make-up of the electronic states", "method": {"name": "r²SCAN, with Löwdin's projections of the states", "program": "our DFT code", "known_error": "In our tests on 61 crystals, our DFT code and VASP agreed within 0.05 eV on a centre and 1 point on a share nine times in ten, but another choice of orbitals often changes a share by 10 to 60% of itself, and typically moves a centre by 0.1 eV, or by 0.3 for an early metal's d and 0.7 for a metal's p."}, "notes": ["Our DFT code projects the states on free atoms' orbitals, made orthogonal by Löwdin's method, and our own script averages over energy, so counts and shares are approximate.", "A shell's centre is the mean energy of the middle 80% of its filled states, over all its element's atoms, and its marks are the means around their 10% and 90% points. Its count includes its share of the bonds, so a formally empty shell has one too.", "Energies are from the valence-band top, and states are counted down to −12 eV, or −17 for Cs 5p. A shell may have gaps between its marks, so its centre is a mean and needn't be a level. Weight in a distant band can pull a mark far out, and the centre too.", "The shares of the highest filled and the lowest empty state are means over any states that are degenerate with them. Those within 0.3 eV can differ, since a flatter band nearby can outweigh that state.", "The empty d shell of Cs isn't projected on, so the other atoms' shares take in part of that weight.", "These states are calculated without spin–orbit coupling, which would split Cs 5p.", "The remaining notes are on the crystal's structure and ground state.", "The gap in r²SCAN is typically 20 to 30% too narrow, by our tests."], "caution": "Some of these results are doubtful; see the notes after them.", "structure": {"cell": {"a": 8.606, "b": 5.699, "c": 6.342, "beta": 93.22}, "sites": [["Cs", "4i", 0.1689, 0, 0.2523], ["H", "4i", 0.191, 0, 0.7535], ["H", "4i", 0.4638, 0, 0.9637]], "relaxed_in": "r²SCAN", "starting_structure": "a calculated one from the Alexandria database"}, "values": {"filled_shells": {"Cs 5p": {"electrons_per_atom": 6.0, "centre_eV": -8.35, "lower_mark_eV": -8.7, "upper_mark_eV": -8.0}, "H 1s": {"electrons_per_atom": 1.3, "centre_eV": -2.79, "lower_mark_eV": -7.6, "upper_mark_eV": -0.2}}, "shares_within_0.3_eV_of_the_valence_band_top_percent": {"H 1s": 87, "the rest": 13}, "shares_within_0.3_eV_of_the_conduction_band_bottom_percent": {"H 1s": 12, "the rest": 88}, "shares_of_the_highest_filled_state_percent": {"H 1s": 92, "the rest": 8}, "shares_of_the_lowest_empty_state_percent": {"H 1s": 7, "the rest": 93}}, "ground_state": {"method": "r²SCAN", "program": "our DFT code", "energy_above_hull_meV_per_atom": 16, "magnetic_order": "none"}, "notes_on_the_results": {"notes": ["The highest energy at which Cs 5p holds most of the states is −7.98 eV, and the next band begins 0.85 eV above that.", "The rest of the states lies in shells that aren't named, such as most elements' outer s, or in no orbital, as between the atoms. At the conduction-band bottom it is so large that the named shells are a poor description. Most metals' empty p shells aren't projected on, so their neighbours' counts and shares take in part of that weight."]}, "run_times": {"this_property": ["Our DFT code, r²SCAN single point with density of states (6 atoms, 144 k-points, 1,296-point k-mesh for the density of states): 11 s on 16 vCPUs (Intel Xeon)."]}}